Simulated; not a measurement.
{"formula": "EuTe", "space_group": "Fm-3m", "property": "sound speeds, the Debye temperature, and rough estimates of the thermal conductivity", "method": {"name": "Christoffel's equation for sound, starting from the crystal as relaxed in r²SCAN", "program": "VASP 6.6.1", "run_in": "r²SCAN", "by_quantity": ["Debye temperature, longitudinal speed of sound, transverse speed of sound: r²SCAN, from the elastic constants"], "in_general": "The elastic constants, from strained cells in the ground state's own method, give the speeds and the Debye temperature. Cahill's model gives the conductivity of a glass, and Slack's formula a rough one for the crystal, with no scattering calculated and the anharmonicity guessed from Poisson's ratio. In our test on 51 measured crystals, with r²SCAN's elastic constants, Slack's was typically off by a factor of 2.6, either way. The ground state's own program gives the stresses. Our own scripts fit the elastic constants to them, and apply the published formulas.", "caveats": ["The ground state's runs didn't search the filling of the open d or f shell, so a state of lower energy, perhaps with a gap, may have been missed."]}, "structure": {"cell": {"a": 6.547}, "sites": [["Eu", "4a", 0, 0, 0], ["Te", "4b", 0.5, 0.5, 0.5]], "relaxed_in": "r²SCAN", "starting_structure": "a measured one from the Crystallography Open Database"}, "values": {"longitudinal_sound_speed_of_a_polycrystal_in_km/s": 3.27, "shear_sound_speed_of_a_polycrystal_in_km/s": 1.96, "Debye_mean_of_the_sound_speeds_in_km/s": 2.12, "highest_sound_speed_in_any_direction_in_km/s": 3.81, "lowest_sound_speed_in_any_direction_in_km/s": 1.61, "acoustic_impedance_of_a_polycrystal_in_MRayl": 21.6, "Debye_temperature_from_the_elastic_constants_in_K": 193, "least_lattice_thermal_conductivity_at_300_K_by_Cahill's_model_in_W/(m_K)": 0.36, "lattice_thermal_conductivity_at_300_K_by_Slack's_formula_in_W/(m_K)": null}, "notes_on_the_results": {"notes": ["Sound, from the elastic constants by VASP's r²SCAN: in a polycrystal 3.27 km/s lengthwise and 1.96 in shear, from a bulk modulus of 36.6 GPa, a shear modulus of 25.5 GPa and a density of 6.62 g/cm³. Its acoustic impedance is 21.6 MRayl.", "The three waves' speeds in km/s are 3.81, 1.61 and 1.61 along a. Over all directions they range from 1.61 to 3.81.", "Debye temperature: 193 K, from a mean speed of 2.12 km/s, which is over the single crystal's directions and weights the slowest waves most.", "Cahill's model gives 0.36 W/(m K) at 300 K for the conductivity that its lattice would have as a glass, which is roughly the least that it could have.", "In r²SCAN it is a metal, whose electrons carry and scatter heat, so Slack's estimate is left out."]}, "run_times": {"this_calculation": ["The learned potential PET-OMat, finite-difference Hessian to precondition DFT's relaxation, 3 runs (2 atoms): 1 s each on 4 vCPUs (Intel Xeon), summing to 3 s.", "VASP, r²SCAN relaxation in a fixed cell for the elastic constants, 2 runs (2 atoms, 18×18×18 k-mesh, spin-polarised, 1 step): 6.7 to 6.8 min each on 32 vCPUs.", "VASP, r²SCAN relaxation in a fixed cell for the elastic constants (2 atoms, 18×18×18 k-mesh, spin-polarised, 1 step): 2.0 min on 16 vCPUs (AMD EPYC).", "Together these used 7.8 vCPU-hours."]}}